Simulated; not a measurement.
{"series": "A molecule breaks one of a surface atom's bonds (the etchant: HF; the proton's relay: HF; the atom's end groups: (OH)₂; the atom's bonds to the solid: 2; the kind of bond: an end group's)", "what_changes": "the surface and its site", "about": "These values are gathered from the members' own records, and the series may have further members that aren't given here. A pair of members is compared in the methods that have both. The methods disagree on it if two put it in opposite orders, each by more than any stated margin, and it's otherwise too close to tell if one is within that margin. Signs are counted likewise. A percentage is null where the mean size is within the margin. Agreement between methods doesn't show that they're right.", "quantities": [{"quantity": "the barrier from the lowest earlier minimum on the surface to the saddle, in eV", "methods_and_checks": ["Plane-wave PAW DFT on slabs in the DFT code, with no zero-point terms. A learned potential proposed the structures, r²SCAN+rVV10 converged them, and any other method is a single point on those. Where 17 saddles from the same search were set against experiments, mostly for small molecules on silicon and metals, r²SCAN+rVV10's energy from the gas was off by 0.38 eV on average (70% of their mean size), and too low in 16. Against seven measured activation energies of eliminations from silanes, halodisilanes and germanes in the gas, r²SCAN+rVV10 with zero-point terms was off by 0.18 eV on average (8%), and missed our mark on the changes between like reactions (0.28 eV off, or about 100% of their mean size). On those molecules ωB97M-V (7%) and CCSD(T) (5%) met our marks. The highest step of one atom's removal didn't predict the measured activation energies of eight whole etches of Si and SiO₂, and missed our mark. Three of those, all by halogens or their atoms, had a stage for which no path to a stable product was found, and the other five were off by 0.8 eV on average (about 80%). RPBE has no dispersion term, so can put a state that dispersion binds, as it does a large adsorbed molecule, far too high. The methods' agreement is therefore also counted without it. A value “on a cluster” is a hybrid's on the slab, corrected to the named method on a cluster that is cut from it, and so isn't independent of that hybrid's."], "members": [{"member": "amorphous SiO₂ with 4.1 OH per nm²; site 2; (*O)₂Si(OH)₂; bond to OH", "note": "Its own record lists a doubt. It counts from an adsorbed form off the path, and 0.55 eV of it in r²SCAN+rVV10 is only the rise from there to the path's start.", "r²SCAN+rVV10": 0.84, "CCSD(T) on a cluster": 1.11, "HSE06-D3(BJ)": 0.94, "rev-vdW-DF2": 0.83, "RPBE": 0.94, "ωB97M-V": 0.97}, {"member": "α-quartz SiO₂(0001) with 9.7 geminal silanols per nm²; site 1; (*O)₂Si(OH)₂; bond to OH", "r²SCAN+rVV10": 0.79, "CCSD(T) on a cluster": 0.97, "HSE06-D3(BJ)": 0.99, "rev-vdW-DF2": 0.86, "RPBE": 1.06, "ωB97M-V": 0.82}], "agreement": {"margin": 0.03, "all methods but CCSD(T) on a cluster and RPBE": {"on_each_member's_sign": {"agree": 2, "disagree": 0}, "on_each_pair's_order": {"agree": 0, "disagree": 1}}, "all methods": {"on_each_member's_sign": {"agree": 2, "disagree": 0}, "on_each_pair's_order": {"agree": 0, "disagree": 1}}, "HSE06-D3(BJ) against r²SCAN+rVV10": {"on_each_member's_sign": {"agree": 2, "disagree": 0}, "on_each_pair's_order": {"agree": 0, "disagree": 1}, "mean_difference": 0.15, "mean_absolute_difference_as_percent_of_the_mean_size": 18.4, "mean_absolute_difference_in_changes_between_members_as_percent_of_their_mean_size": 200.0}, "rev-vdW-DF2 against r²SCAN+rVV10": {"on_each_member's_sign": {"agree": 2, "disagree": 0}, "on_each_pair's_order": {"agree": 0, "disagree": 0, "too_close_to_tell": 1}, "mean_difference": 0.03, "mean_absolute_difference_as_percent_of_the_mean_size": 4.9, "mean_absolute_difference_in_changes_between_members_as_percent_of_their_mean_size": 160.0}, "ωB97M-V against r²SCAN+rVV10": {"on_each_member's_sign": {"agree": 2, "disagree": 0}, "on_each_pair's_order": {"agree": 1, "disagree": 0}, "mean_difference": 0.08, "mean_absolute_difference_as_percent_of_the_mean_size": 9.8, "mean_absolute_difference_in_changes_between_members_as_percent_of_their_mean_size": 200.0}, "CCSD(T) on a cluster against r²SCAN+rVV10": {"on_each_member's_sign": {"agree": 2, "disagree": 0}, "on_each_pair's_order": {"agree": 1, "disagree": 0}, "mean_difference": 0.225, "mean_absolute_difference_as_percent_of_the_mean_size": 27.6, "mean_absolute_difference_in_changes_between_members_as_percent_of_their_mean_size": 180.0}, "RPBE against r²SCAN+rVV10": {"on_each_member's_sign": {"agree": 2, "disagree": 0}, "on_each_pair's_order": {"agree": 0, "disagree": 1}, "mean_difference": 0.185, "mean_absolute_difference_as_percent_of_the_mean_size": 22.7, "mean_absolute_difference_in_changes_between_members_as_percent_of_their_mean_size": 340.0}}}, {"quantity": "the largest rise on the whole way from the reactants to the products, any desorption included, in eV", "methods_and_checks": ["Plane-wave PAW DFT on slabs in the DFT code, with no zero-point terms. A learned potential proposed the structures, r²SCAN+rVV10 converged them, and any other method is a single point on those. Where 17 saddles from the same search were set against experiments, mostly for small molecules on silicon and metals, r²SCAN+rVV10's energy from the gas was off by 0.38 eV on average (70% of their mean size), and too low in 16. Against seven measured activation energies of eliminations from silanes, halodisilanes and germanes in the gas, r²SCAN+rVV10 with zero-point terms was off by 0.18 eV on average (8%), and missed our mark on the changes between like reactions (0.28 eV off, or about 100% of their mean size). On those molecules ωB97M-V (7%) and CCSD(T) (5%) met our marks. The highest step of one atom's removal didn't predict the measured activation energies of eight whole etches of Si and SiO₂, and missed our mark. Three of those, all by halogens or their atoms, had a stage for which no path to a stable product was found, and the other five were off by 0.8 eV on average (about 80%). RPBE has no dispersion term, so can put a state that dispersion binds, as it does a large adsorbed molecule, far too high. The methods' agreement is therefore also counted without it. A value “on a cluster” is a hybrid's on the slab, corrected to the named method on a cluster that is cut from it, and so isn't independent of that hybrid's."], "members": [{"member": "amorphous SiO₂ with 4.1 OH per nm²; site 2; (*O)₂Si(OH)₂; bond to OH", "note": "Its own record lists a doubt. It counts from an adsorbed form off the path, and 0.55 eV of it in r²SCAN+rVV10 is only the rise from there to the path's start. It includes the relay's own desorption.", "r²SCAN+rVV10": 1.24, "CCSD(T) on a cluster": 1.11, "HSE06-D3(BJ)": 1.15, "rev-vdW-DF2": 1.14, "RPBE": 0.94, "ωB97M-V": 1.12}, {"member": "α-quartz SiO₂(0001) with 9.7 geminal silanols per nm²; site 1; (*O)₂Si(OH)₂; bond to OH", "note": "It includes the relay's own desorption.", "r²SCAN+rVV10": 1.22, "CCSD(T) on a cluster": 1.03, "HSE06-D3(BJ)": 1.14, "rev-vdW-DF2": 1.15, "RPBE": 1.06, "ωB97M-V": 1.06}], "agreement": {"margin": 0.03, "all methods but CCSD(T) on a cluster and RPBE": {"on_each_member's_sign": {"agree": 2, "disagree": 0}, "on_each_pair's_order": {"agree": 0, "disagree": 0, "too_close_to_tell": 1}}, "all methods": {"on_each_member's_sign": {"agree": 2, "disagree": 0}, "on_each_pair's_order": {"agree": 0, "disagree": 1}}, "HSE06-D3(BJ) against r²SCAN+rVV10": {"on_each_member's_sign": {"agree": 2, "disagree": 0}, "on_each_pair's_order": {"agree": 0, "disagree": 0, "too_close_to_tell": 1}, "mean_difference": -0.085, "mean_absolute_difference_as_percent_of_the_mean_size": 6.9, "mean_absolute_difference_in_changes_between_members_as_percent_of_their_mean_size": null}, "rev-vdW-DF2 against r²SCAN+rVV10": {"on_each_member's_sign": {"agree": 2, "disagree": 0}, "on_each_pair's_order": {"agree": 0, "disagree": 0, "too_close_to_tell": 1}, "mean_difference": -0.085, "mean_absolute_difference_as_percent_of_the_mean_size": 6.9, "mean_absolute_difference_in_changes_between_members_as_percent_of_their_mean_size": null}, "ωB97M-V against r²SCAN+rVV10": {"on_each_member's_sign": {"agree": 2, "disagree": 0}, "on_each_pair's_order": {"agree": 0, "disagree": 0, "too_close_to_tell": 1}, "mean_difference": -0.14, "mean_absolute_difference_as_percent_of_the_mean_size": 11.4, "mean_absolute_difference_in_changes_between_members_as_percent_of_their_mean_size": null}, "CCSD(T) on a cluster against r²SCAN+rVV10": {"on_each_member's_sign": {"agree": 2, "disagree": 0}, "on_each_pair's_order": {"agree": 0, "disagree": 0, "too_close_to_tell": 1}, "mean_difference": -0.16, "mean_absolute_difference_as_percent_of_the_mean_size": 13.0, "mean_absolute_difference_in_changes_between_members_as_percent_of_their_mean_size": null}, "RPBE against r²SCAN+rVV10": {"on_each_member's_sign": {"agree": 2, "disagree": 0}, "on_each_pair's_order": {"agree": 0, "disagree": 0, "too_close_to_tell": 1}, "mean_difference": -0.23, "mean_absolute_difference_as_percent_of_the_mean_size": 18.7, "mean_absolute_difference_in_changes_between_members_as_percent_of_their_mean_size": null}}}, {"quantity": "the saddle's energy from the gas, in eV", "methods_and_checks": ["Plane-wave PAW DFT on slabs in the DFT code, with no zero-point terms. A learned potential proposed the structures, r²SCAN+rVV10 converged them, and any other method is a single point on those. Where 17 saddles from the same search were set against experiments, mostly for small molecules on silicon and metals, r²SCAN+rVV10's energy from the gas was off by 0.38 eV on average (70% of their mean size), and too low in 16. Against seven measured activation energies of eliminations from silanes, halodisilanes and germanes in the gas, r²SCAN+rVV10 with zero-point terms was off by 0.18 eV on average (8%), and missed our mark on the changes between like reactions (0.28 eV off, or about 100% of their mean size). On those molecules ωB97M-V (7%) and CCSD(T) (5%) met our marks. The highest step of one atom's removal didn't predict the measured activation energies of eight whole etches of Si and SiO₂, and missed our mark. Three of those, all by halogens or their atoms, had a stage for which no path to a stable product was found, and the other five were off by 0.8 eV on average (about 80%). RPBE has no dispersion term, so can put a state that dispersion binds, as it does a large adsorbed molecule, far too high. The methods' agreement is therefore also counted without it. A value “on a cluster” is a hybrid's on the slab, corrected to the named method on a cluster that is cut from it, and so isn't independent of that hybrid's."], "members": [{"member": "amorphous SiO₂ with 4.1 OH per nm²; site 2; (*O)₂Si(OH)₂; bond to OH", "note": "Its own record lists a doubt.", "r²SCAN+rVV10": -0.62, "CCSD(T) on a cluster": -0.2, "HSE06-D3(BJ)": -0.32, "rev-vdW-DF2": -0.44, "RPBE": 0.38, "ωB97M-V": -0.36}, {"member": "α-quartz SiO₂(0001) with 9.7 geminal silanols per nm²; site 1; (*O)₂Si(OH)₂; bond to OH", "r²SCAN+rVV10": -0.38, "CCSD(T) on a cluster": 0.07, "HSE06-D3(BJ)": -0.12, "rev-vdW-DF2": -0.24, "RPBE": 0.46, "ωB97M-V": -0.1}], "agreement": {"margin": 0.03, "all methods but CCSD(T) on a cluster and RPBE": {"on_each_member's_sign": {"agree": 2, "disagree": 0}, "on_each_pair's_order": {"agree": 1, "disagree": 0}}, "all methods": {"on_each_member's_sign": {"agree": 0, "disagree": 2}, "on_each_pair's_order": {"agree": 1, "disagree": 0}}, "HSE06-D3(BJ) against r²SCAN+rVV10": {"on_each_member's_sign": {"agree": 2, "disagree": 0}, "on_each_pair's_order": {"agree": 1, "disagree": 0}, "mean_difference": 0.28, "mean_absolute_difference_as_percent_of_the_mean_size": 56.0, "mean_absolute_difference_in_changes_between_members_as_percent_of_their_mean_size": 16.7}, "rev-vdW-DF2 against r²SCAN+rVV10": {"on_each_member's_sign": {"agree": 2, "disagree": 0}, "on_each_pair's_order": {"agree": 1, "disagree": 0}, "mean_difference": 0.16, "mean_absolute_difference_as_percent_of_the_mean_size": 32.0, "mean_absolute_difference_in_changes_between_members_as_percent_of_their_mean_size": 16.7}, "ωB97M-V against r²SCAN+rVV10": {"on_each_member's_sign": {"agree": 2, "disagree": 0}, "on_each_pair's_order": {"agree": 1, "disagree": 0}, "mean_difference": 0.27, "mean_absolute_difference_as_percent_of_the_mean_size": 54.0, "mean_absolute_difference_in_changes_between_members_as_percent_of_their_mean_size": 8.3}, "CCSD(T) on a cluster against r²SCAN+rVV10": {"on_each_member's_sign": {"agree": 1, "disagree": 1}, "on_each_pair's_order": {"agree": 1, "disagree": 0}, "mean_difference": 0.435, "mean_absolute_difference_as_percent_of_the_mean_size": 87.0, "mean_absolute_difference_in_changes_between_members_as_percent_of_their_mean_size": 12.5}, "RPBE against r²SCAN+rVV10": {"on_each_member's_sign": {"agree": 0, "disagree": 2}, "on_each_pair's_order": {"agree": 1, "disagree": 0}, "mean_difference": 0.92, "mean_absolute_difference_as_percent_of_the_mean_size": 184.0, "mean_absolute_difference_in_changes_between_members_as_percent_of_their_mean_size": 66.7}}}, {"quantity": "the adsorption energy, in eV", "methods_and_checks": ["Plane-wave PAW DFT on slabs in the DFT code, with no zero-point terms. A learned potential proposed the structures, r²SCAN+rVV10 converged them, and any other method is a single point on those. Where 17 saddles from the same search were set against experiments, mostly for small molecules on silicon and metals, r²SCAN+rVV10's energy from the gas was off by 0.38 eV on average (70% of their mean size), and too low in 16. Against seven measured activation energies of eliminations from silanes, halodisilanes and germanes in the gas, r²SCAN+rVV10 with zero-point terms was off by 0.18 eV on average (8%), and missed our mark on the changes between like reactions (0.28 eV off, or about 100% of their mean size). On those molecules ωB97M-V (7%) and CCSD(T) (5%) met our marks. The highest step of one atom's removal didn't predict the measured activation energies of eight whole etches of Si and SiO₂, and missed our mark. Three of those, all by halogens or their atoms, had a stage for which no path to a stable product was found, and the other five were off by 0.8 eV on average (about 80%). RPBE has no dispersion term, so can put a state that dispersion binds, as it does a large adsorbed molecule, far too high. The methods' agreement is therefore also counted without it. A value “on a cluster” is a hybrid's on the slab, corrected to the named method on a cluster that is cut from it, and so isn't independent of that hybrid's."], "members": [{"member": "amorphous SiO₂ with 4.1 OH per nm²; site 2; (*O)₂Si(OH)₂; bond to OH", "note": "Its own record lists a doubt.", "r²SCAN+rVV10": -1.47, "CCSD(T) on a cluster": -1.3, "HSE06-D3(BJ)": -1.26, "rev-vdW-DF2": -1.27, "RPBE": -0.56, "ωB97M-V": -1.34}, {"member": "α-quartz SiO₂(0001) with 9.7 geminal silanols per nm²; site 1; (*O)₂Si(OH)₂; bond to OH", "r²SCAN+rVV10": -1.17, "CCSD(T) on a cluster": -0.9, "HSE06-D3(BJ)": -1.11, "rev-vdW-DF2": -1.1, "RPBE": -0.6, "ωB97M-V": -0.93}], "agreement": {"margin": 0.03, "all methods but CCSD(T) on a cluster and RPBE": {"on_each_member's_sign": {"agree": 2, "disagree": 0}, "on_each_pair's_order": {"agree": 1, "disagree": 0}}, "all methods": {"on_each_member's_sign": {"agree": 2, "disagree": 0}, "on_each_pair's_order": {"agree": 0, "disagree": 1}}, "HSE06-D3(BJ) against r²SCAN+rVV10": {"on_each_member's_sign": {"agree": 2, "disagree": 0}, "on_each_pair's_order": {"agree": 1, "disagree": 0}, "mean_difference": 0.135, "mean_absolute_difference_as_percent_of_the_mean_size": 10.2, "mean_absolute_difference_in_changes_between_members_as_percent_of_their_mean_size": 50.0}, "rev-vdW-DF2 against r²SCAN+rVV10": {"on_each_member's_sign": {"agree": 2, "disagree": 0}, "on_each_pair's_order": {"agree": 1, "disagree": 0}, "mean_difference": 0.135, "mean_absolute_difference_as_percent_of_the_mean_size": 10.2, "mean_absolute_difference_in_changes_between_members_as_percent_of_their_mean_size": 43.3}, "ωB97M-V against r²SCAN+rVV10": {"on_each_member's_sign": {"agree": 2, "disagree": 0}, "on_each_pair's_order": {"agree": 1, "disagree": 0}, "mean_difference": 0.185, "mean_absolute_difference_as_percent_of_the_mean_size": 14.0, "mean_absolute_difference_in_changes_between_members_as_percent_of_their_mean_size": 36.7}, "CCSD(T) on a cluster against r²SCAN+rVV10": {"on_each_member's_sign": {"agree": 2, "disagree": 0}, "on_each_pair's_order": {"agree": 1, "disagree": 0}, "mean_difference": 0.22, "mean_absolute_difference_as_percent_of_the_mean_size": 16.7, "mean_absolute_difference_in_changes_between_members_as_percent_of_their_mean_size": 33.3}, "RPBE against r²SCAN+rVV10": {"on_each_member's_sign": {"agree": 2, "disagree": 0}, "on_each_pair's_order": {"agree": 0, "disagree": 1}, "mean_difference": 0.74, "mean_absolute_difference_as_percent_of_the_mean_size": 56.1, "mean_absolute_difference_in_changes_between_members_as_percent_of_their_mean_size": 113.3}}}, {"quantity": "the reaction energy, in eV", "methods_and_checks": ["Plane-wave PAW DFT on slabs in the DFT code, with no zero-point terms. A learned potential proposed the structures, r²SCAN+rVV10 converged them, and any other method is a single point on those. Where 17 saddles from the same search were set against experiments, mostly for small molecules on silicon and metals, r²SCAN+rVV10's energy from the gas was off by 0.38 eV on average (70% of their mean size), and too low in 16. Against seven measured activation energies of eliminations from silanes, halodisilanes and germanes in the gas, r²SCAN+rVV10 with zero-point terms was off by 0.18 eV on average (8%), and missed our mark on the changes between like reactions (0.28 eV off, or about 100% of their mean size). On those molecules ωB97M-V (7%) and CCSD(T) (5%) met our marks. The highest step of one atom's removal didn't predict the measured activation energies of eight whole etches of Si and SiO₂, and missed our mark. Three of those, all by halogens or their atoms, had a stage for which no path to a stable product was found, and the other five were off by 0.8 eV on average (about 80%). RPBE has no dispersion term, so can put a state that dispersion binds, as it does a large adsorbed molecule, far too high. The methods' agreement is therefore also counted without it. A value “on a cluster” is a hybrid's on the slab, corrected to the named method on a cluster that is cut from it, and so isn't independent of that hybrid's."], "members": [{"member": "amorphous SiO₂ with 4.1 OH per nm²; site 2; (*O)₂Si(OH)₂; bond to OH", "note": "Its own record lists a doubt. It's to the lowest product found. The path's own is -0.23 eV in r²SCAN+rVV10.", "r²SCAN+rVV10": -0.31, "CCSD(T) on a cluster": -0.3, "HSE06-D3(BJ)": -0.27, "rev-vdW-DF2": -0.27, "RPBE": -0.41, "ωB97M-V": -0.29}, {"member": "α-quartz SiO₂(0001) with 9.7 geminal silanols per nm²; site 1; (*O)₂Si(OH)₂; bond to OH", "r²SCAN+rVV10": -0.12, "CCSD(T) on a cluster": -0.1, "HSE06-D3(BJ)": -0.07, "rev-vdW-DF2": -0.07, "RPBE": -0.2, "ωB97M-V": -0.09}], "agreement": {"margin": 0.03, "all methods but CCSD(T) on a cluster and RPBE": {"on_each_member's_sign": {"agree": 2, "disagree": 0}, "on_each_pair's_order": {"agree": 1, "disagree": 0}}, "all methods": {"on_each_member's_sign": {"agree": 2, "disagree": 0}, "on_each_pair's_order": {"agree": 1, "disagree": 0}}, "HSE06-D3(BJ) against r²SCAN+rVV10": {"on_each_member's_sign": {"agree": 2, "disagree": 0}, "on_each_pair's_order": {"agree": 1, "disagree": 0}, "mean_difference": 0.045, "mean_absolute_difference_as_percent_of_the_mean_size": 20.9, "mean_absolute_difference_in_changes_between_members_as_percent_of_their_mean_size": 5.3}, "rev-vdW-DF2 against r²SCAN+rVV10": {"on_each_member's_sign": {"agree": 2, "disagree": 0}, "on_each_pair's_order": {"agree": 1, "disagree": 0}, "mean_difference": 0.045, "mean_absolute_difference_as_percent_of_the_mean_size": 20.9, "mean_absolute_difference_in_changes_between_members_as_percent_of_their_mean_size": 5.3}, "ωB97M-V against r²SCAN+rVV10": {"on_each_member's_sign": {"agree": 2, "disagree": 0}, "on_each_pair's_order": {"agree": 1, "disagree": 0}, "mean_difference": 0.025, "mean_absolute_difference_as_percent_of_the_mean_size": 11.6, "mean_absolute_difference_in_changes_between_members_as_percent_of_their_mean_size": 5.3}, "CCSD(T) on a cluster against r²SCAN+rVV10": {"on_each_member's_sign": {"agree": 2, "disagree": 0}, "on_each_pair's_order": {"agree": 1, "disagree": 0}, "mean_difference": 0.015, "mean_absolute_difference_as_percent_of_the_mean_size": 7.0, "mean_absolute_difference_in_changes_between_members_as_percent_of_their_mean_size": 5.3}, "RPBE against r²SCAN+rVV10": {"on_each_member's_sign": {"agree": 2, "disagree": 0}, "on_each_pair's_order": {"agree": 1, "disagree": 0}, "mean_difference": -0.09, "mean_absolute_difference_as_percent_of_the_mean_size": 41.9, "mean_absolute_difference_in_changes_between_members_as_percent_of_their_mean_size": 10.5}}}]}